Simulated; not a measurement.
{"formula": "SrMo(BO3)2", "space_group": "R-3", "property": "dielectric response", "method": {"name": "r²SCAN+U (U = 2.7 eV on Mo) finite displacements for the vibrations and the Born charges, by forces and Berry phases, and HSE06 perturbation theory for the electronic permittivity, at 0 K, in its magnetic order", "program": "dft", "known_error": "In our tests of this method on magnetic insulators in which HSE06 gave a value, most of them with a U, the electronic permittivity was typically 5% from the measured one (12 crystals, whose mean errors reached 10%), and the static one typically 7% (15, many measured at room temperature, whose mean errors reached 21%), but no tested crystal had a moment on a 4d or 5d metal."}, "notes": ["Perturbation theory here doesn't take r²SCAN with spin, so the electronic permittivity is HSE06's, on the same structure.", "The indices and the reflectance, at normal incidence, hold well below the gap and above the vibrations, and the polarisability is by Clausius and Mossotti's relation. A single permittivity is a mean over directions, and the single index and the reflectance follow from the mean electronic permittivity. The principal indices are listed lowest first, and the birefringence is their spread.", "Tensors have x along a and y in the plane of a and b, and a Born tensor is that of the atom at its site's listed position, with a row for each direction of the field.", "The listed frequencies are harmonic, at Γ and transverse, with each degenerate set given once. Stability away from Γ wasn't calculated.", "The remaining notes are on the crystal's structure and ground state.", "The gap in r²SCAN+U may be too narrow, but a U on Mo or W can also open a gap in a crystal that is really a metal.", "r²SCAN+U can choose the wrong magnetic order, or give one to a crystal that really has none."], "caution": "Some of these results are doubtful; see the notes after them.", "values": {"static_permittivity": 9.85, "electronic_permittivity": 3.49, "ionic_permittivity": 6.36, "refractive_index": 1.87, "principal_refractive_indices": [1.732, 1.931, 1.931], "birefringence": 0.199, "reflectance_below_the_gap": 0.091, "electronic_polarisability_Å3_per_formula_unit": 12.7, "static_permittivity_tensor": [[10.6, 0, 0], [0, 10.6, 0], [0, 0, 8.29]], "electronic_permittivity_tensor": [[3.73, 0, 0], [0, 3.73, 0], [0, 0, 3.0]], "born_charges_e": [{"site": "Sr", "mean": 2.67, "tensor": [[2.43, -0.06, 0], [0.06, 2.43, 0], [0, 0, 3.15]]}, {"site": "Mo", "mean": 4.87, "tensor": [[5.33, -0.4, 0], [0.4, 5.33, 0], [0, 0, 3.94]]}, {"site": "B", "mean": 2.46, "tensor": [[3.37, 0.67, 0], [-0.67, 3.37, 0], [0, 0, 0.64]]}, {"site": "O", "mean": -2.08, "tensor": [[-2.77, -0.98, -0.77], [-0.69, -2.06, -0.04], [-0.54, 0.05, -1.39]]}], "infrared_active_frequencies_cm-1": [119, 153, 225, 261, 374, 407, 629, 728, 961, 1200], "permittivity_that_each_adds": [1.35, 1.28, 0.28, 0.0, 2.08, 0.34, 0.15, 0.12, 0.01, 0.73], "other_optical_frequencies_cm-1": [58, 195, 235, 445, 615, 747, 976, 1116], "highest_polar_longitudinal_frequency_cm-1": 1381}, "structure": {"cell": {"a": 4.938, "c": 16.734}, "sites": [["Sr", "3a", 0, 0, 0], ["Mo", "3b", 0, 0, 0.5], ["B", "6c", 0, 0, 0.2363], ["O", "18f", 0.034, 0.4151, 0.9053]], "relaxed_in": "r²SCAN+U (U = 2.7 eV on Mo)", "starting_structure": "a calculated one from the Alexandria database"}, "ground_state": {"method": "r²SCAN+U", "program": "dft", "energy_above_hull_meV_per_atom": 39, "magnetic_order": "ferromagnetic", "kind_of_order_is_decided_in_this_method": false}, "notes_on_the_results": {"notes": ["Of the 6.36 that the ions add to the mean permittivity, 2.08 comes from the vibration at 374 cm⁻¹ (kinetic energy 59% O and 34% Mo), 1.35 from that at 119 cm⁻¹ (58% Sr, 28% O and 12% Mo) and 1.28 from that at 153 cm⁻¹ (55% Sr and 40% O). The polar vibrations' mean frequency, weighted by what each adds and taken over inverse squares, is 191 cm⁻¹.", "The lowest optical vibration's kinetic energy is 92% O, and the highest one's 76% B and 23% O.", "Where the gap without exact exchange is narrow or closed, as it is here, HSE06's electronic permittivity can be far off.", "The structure's symmetry forbids piezoelectricity.", "For comparison, the crystal was relaxed again and calculated wholly in PBEsol, with a U of 4.38 eV on Mo. Its volume there is 0.9% smaller. Its gap on the k-mesh is then 1.53 eV. That gives a mean electronic permittivity of 3.84 and a static one of 10.3, with the lowest vibration at 117 cm⁻¹. That relaxation, and any run in PBEsol with phonons or Berry phases, count in this record's times, but not in its values.", "The remaining notes are on the crystal's structure and ground state.", "The magnetic order is undecided, since the lowest states are too close to rank with confidence.", "The gap depends on the order: in r²SCAN+U and on the same k-points, another state, with opposed spins and no net moment, has a gap that is 0.10 eV wider."]}, "run_times": {"this_property": ["r²SCAN+U finite-difference Γ-point phonons with their ground state (10 atoms, 196 k-points, spin-polarised): 2.5 min on 16 vCPUs (Intel Xeon).", "r²SCAN+U single point with Berry-phase polarisation (10 atoms, 6×6×6 k-mesh, spin-polarised): 10 s on 4 vCPUs (Intel Xeon).", "r²SCAN+U single point with Berry-phase polarisation, 10 runs (10 atoms, 6×6×6 k-mesh, spin-polarised): 12 to 35 s each on 16 vCPUs (Intel Xeon), summing to 3.5 min.", "HSE06 single point (10 atoms, 50 k-points, spin-polarised): 27 s on 16 vCPUs (Intel Xeon).", "HSE06 DFPT permittivity and Born charges with their ground state (10 atoms, 50 k-points, further k-points of its own for the field's response, spin-polarised): 1.8 min on 16 vCPUs (Intel Xeon).", "PBEsol+U single point, 5 runs (10 atoms, spin-polarised): from 5 s (50 k-points, light settings) to 15 s (400 k-points) on 4 vCPUs (AMD EPYC), summing to 40 s.", "PBEsol+U search for the lowest filling of the orbitals, 2 runs (10 atoms, 25 k-points, spin-polarised, light settings): 3 to 11 s each on 4 vCPUs (AMD EPYC).", "PBEsol+U relaxation (10 atoms, 81 k-points, spin-polarised, 6 steps): 13 s on 4 vCPUs (AMD EPYC).", "PBEsol+U single point with band energies, 2 runs (10 atoms, 400 k-points, spin-polarised): 9 s (bands at 139 k-points) and 9 s (bands at 73 k-points) on 16 vCPUs (AMD EPYC).", "PBEsol+U single point with band energies (10 atoms, 400 k-points, bands at 19 k-points, spin-polarised): 15 s on 4 vCPUs (AMD EPYC).", "PBEsol+U DFPT Γ-point phonons, permittivity and Born charges with their ground state (10 atoms, 196 k-points, further k-points of its own for the field's response, spin-polarised): 3.6 min on 16 vCPUs (Intel Xeon).", "Together these used 3.4 vCPU-hours."]}}